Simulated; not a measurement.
{"formula": "GeVO4", "space_group": "I4_1md", "property": "lattice thermal conductivity", "of": {"temperature_K": 600}, "method": {"name": "the phonons' Boltzmann equation with three-phonon, four-phonon and isotope scattering but none by spins, and wave-like tunnelling between branches, on forces from r²SCAN+U", "program": "The DFT code, phono3py 4.13 and FourPhonon 1.3, with our own scripts for the force constants", "known_error": "In our test of r²SCAN near 300 K on 44 crystals that are bonded in three dimensions, it lay typically 13% above single crystals' measured values and 50% above polycrystals', and one in ten was off by a factor of 2. None of those was a metal or a magnet, or held hydrogen."}, "notes": ["The crystal is taken as perfectly ordered, and any mixing of its elements on one kind of site, as in a solid solution, would usually lower the conductivity, and greatly if their masses differ widely.", "The conductivity is a mean over directions, for the perfect lattice as it is at 0 K, whether or not that survives to this temperature.", "The force constants were fitted to the forces in 58 randomly displaced supercells, with Born charges found by perturbation theory with PBEsol+U, on the crystal as relaxed in that, with a U of 2.4 eV on V.", "The strongest bonds set the cubic forces' share, which says little of a loosely held atom.", "The carriers' medians are weighted by the heat that each mode carries, and that of the free path needn't be the product of the other two. These medians follow whichever modes still carry the heat, so more scattering can raise them.", "Branches are counted from the lowest at each wavevector.", "The phonons' mesh has 686 wavevectors, and a listed mode's share of the heat is that of all its equivalent wavevectors together. The modes nearest Γ also stand for the longer waves that the mesh misses, so their shares, and those of the lowest frequencies, depend on the mesh.", "Tunnelling between branches is in the conductivity, and is left out of the shares of the heat and of the medians.", "The grains' walls are taken to scatter every phonon. The values by axis within one grain have the bulk crystal's tunnelling.", "An element's sites are numbered in the order in which the structure lists them.", "The heat capacity and the diffusivity too are the vibrations' alone.", "Wavevectors q are in the reciprocal axes of the conventional cell.", "The remaining notes are on the crystal's structure and ground state.", "r²SCAN+U can choose the wrong magnetic order, or give one to a crystal that really has none.", "A U can give moments to a compound with one d electron that really has none, as it does the metal SrVO₃, and VO₂, whose ions really pair."], "values": {"conductivity_W_per_m_K": 8.7, "conductivity_by_axis_W_per_m_K": {"a": 8.0, "b": 8.0, "c": 10}, "isotopically_pure_conductivity_W_per_m_K": 8.7, "conductivity_in_100_nm_grains_W_per_m_K": 6.5, "conductivity_by_axis_within_one_100_nm_grain_W_per_m_K": {"a": 5.9, "b": 5.9, "c": 7.8}, "frequency_below_which_heat_is_carried_in_100_nm_grains_cm-1": {"50%": 144, "90%": 355}, "percent_of_heat_by_the_lowest_three_branches_in_100_nm_grains": 58, "lattice_thermal_diffusivity_mm2_per_s": 2.2, "isochoric_heat_capacity_MJ_per_m3_K": 3.92, "heat_carriers": {"median_free_path_nm": 16, "median_speed_km_per_s": 4.4, "median_lifetime_ps": 3.4, "percent_of_heat_capacity_that_carries_half_the_heat": 0.79}, "frequency_below_which_heat_is_carried_cm-1": {"50%": 105, "90%": 315}, "percent_of_heat_by_frequency_cm-1": {"0 to 50": 17, "50 to 100": 27, "100 to 150": 21, "150 to 200": 8, "200 to 250": 12, "250 to 300": 5, "300 to 350": 3, "350 to 400": 3, "over 400": 4}, "percent_of_heat_by_branch": {"1": 30, "2": 21, "3": 18, "4": 2, "5": 4, "6": 4, "7 to 36": 21}, "modes_that_carry_the_most_heat": [{"branch": 1, "at": "q = (1/7, 0, 0)", "equivalent_wavevectors": 4, "frequency_cm-1": 28, "speed_km_per_s": 3.5, "lifetime_ps": 120, "percent_of_heat": 7.6}, {"branch": 2, "at": "q = (1/7, 0, 0)", "equivalent_wavevectors": 4, "frequency_cm-1": 41, "speed_km_per_s": 5.1, "lifetime_ps": 36, "percent_of_heat": 4.8}, {"branch": 1, "at": "q = (1/7, 0, 1/7)", "equivalent_wavevectors": 8, "frequency_cm-1": 50, "speed_km_per_s": 4.6, "lifetime_ps": 23, "percent_of_heat": 4.3}, {"branch": 3, "at": "q = (1/7, 0, 1/7)", "equivalent_wavevectors": 8, "frequency_cm-1": 105, "speed_km_per_s": 9.0, "lifetime_ps": 5.1, "percent_of_heat": 3.6}, {"branch": 3, "at": "q = (0, 0, 1/7)", "equivalent_wavevectors": 2, "frequency_cm-1": 78, "speed_km_per_s": 9.6, "lifetime_ps": 11, "percent_of_heat": 2.7}, {"branch": 3, "at": "q = (1/7, 0, 0)", "equivalent_wavevectors": 4, "frequency_cm-1": 74, "speed_km_per_s": 9.4, "lifetime_ps": 5.4, "percent_of_heat": 2.4}, {"branch": 3, "at": "q = (1/7, 1/7, 1/7)", "equivalent_wavevectors": 8, "frequency_cm-1": 119, "speed_km_per_s": 8.6, "lifetime_ps": 4.1, "percent_of_heat": 2.3}, {"branch": 1, "at": "q = (0, 0, 1/7)", "equivalent_wavevectors": 2, "frequency_cm-1": 43, "speed_km_per_s": 5.1, "lifetime_ps": 33, "percent_of_heat": 2.3}], "heat_capacity_weighted_anharmonic_linewidth_percent_of_frequency": 3.6, "cubic_forces_at_classical_thermal_displacements_percent_of_harmonic": 17, "four_phonon_percent_of_heat_carrying_phonons_scattering": 8, "tunnelling_percent_of_conductivity": 12}, "structure": {"cell": {"a": 6.237, "c": 5.897}, "sites": [["Ge", "4a", 0, 0, 0], ["V", "4a", 0, 0, 0.4977], ["O", "8b", 0, 0.1944, 0.2452], ["O", "8b", 0, 0.1993, 0.7611]], "relaxed_in": "r²SCAN+U (U = 1 eV on V)", "starting_structure": "a calculated one from the Alexandria database"}, "ground_state": {"method": "r²SCAN+U", "program": "dft", "energy_above_hull_meV_per_atom": 0, "magnetic_order": "antiferromagnetic"}, "notes_on_the_results": {"notes": ["The forces are those of the antiferromagnetic state that was calculated, at 0 K. Its spins or orbitals then have less symmetry than the crystal, so the fit averages the force constants over their domains, and misses the harmonic forces by 1.1%. Heat that the spins carry is left out, and so is their scattering of phonons. That scattering would lower the lattice's part, above all where the spins are disordered. In our test at 300 K, MnF₂, MnO and MnTe, and NiO and Fe₂O₃ with a U, came out at 0.7 to 1.4 times their measured conductivities, but Cr₂O₃ at 3.4 times.", "The conductivity would be 8% higher without four-phonon scattering, and 1% higher in the relaxation-time approximation.", "Our own correction for the longest sound waves, which phono3py's mesh samples poorly, gives 13% of the conductivity.", "Tunnelling isn't calculated again for the mean values without four-phonon scattering, with one isotope of each element and in grains, but is held at 1.0 W/(m K).", "By the fitted force constants, the lowest optical mode at Γ is 172 cm⁻¹, moving the atoms mostly perpendicular to c, with 100% of its kinetic energy on O (50% on O2 and 50% on O1); and the lowest mode of the waves that double the cell, at the zone-boundary point q = (0, 0, 1), is 114 cm⁻¹, moving the atoms mostly perpendicular to c, with 47% of its kinetic energy on Ge, 43% on V and 11% on O.", "A separate calculation of its harmonic spectrum, by frozen waves, found no imaginary mode at its own wavevectors."]}, "run_times": {"this_property": ["Drawing of randomly displaced supercells: 3 s on 4 vCPUs (AMD EPYC).", "r²SCAN+U single point, 62 runs (spin-polarised): from 26 s (72 atoms, 2×2×2 k-mesh) to 3.7 min (120 atoms, 2×2×2 k-mesh) on 16 vCPUs, summing to 76 min.", "PBEsol+U single point, 4 runs (24 atoms, spin-polarised): from 15 s (30 k-points, light settings) to 24 s (48 k-points) on 4 vCPUs (AMD EPYC), summing to 75 s.", "PBEsol+U single point (24 atoms, 192 k-points, spin-polarised): 21 s on 16 vCPUs (AMD EPYC).", "PBEsol+U search for the lowest filling of the orbitals, 2 runs (24 atoms, 16 k-points, spin-polarised, light settings): 9 to 27 s each on 4 vCPUs (AMD EPYC).", "PBEsol+U relaxation (24 atoms, 48 k-points, spin-polarised, 6 steps): 23 s on 16 vCPUs (AMD EPYC).", "PBEsol+U single point with band energies, 2 runs (24 atoms, 192 k-points, spin-polarised): 25 s (bands at 41 k-points) and 42 s (bands at 87 k-points) on 16 vCPUs (AMD EPYC).", "PBEsol+U DFPT permittivity and Born charges with their ground state (24 atoms, 96 k-points, 384-point k-mesh for the field's response in a reduced basis, spin-polarised): 9.9 min on 16 vCPUs (AMD EPYC).", "phono3py and FourPhonon, phonon Boltzmann transport with three-phonon scattering and randomly sampled four-phonon processes, after a fit of force constants to given forces (12 atoms, 686 three-phonon q-points): 3.0 min on 16 vCPUs (AMD EPYC).", "Together these used 24 vCPU-hours."]}}